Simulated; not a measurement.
{"formula": "Y2Pd3CuSn4", "space_group": "P-4m2", "property": "optical response and colour of a metal", "method": {"name": "r²SCAN", "program": "dft", "known_error": "In our tests on 21 metals, its reflectance near 633 nm missed the measured one by 4 percentage points in the median, but by 19 to 28 in copper, TiN and AuAl₂, and in an earlier test by 38 in VN."}, "notes": ["The spectrum is that of independent particles, without local fields or spin–orbit coupling. The free electrons' damping isn't calculated, but taken as 0.1 eV. The transitions between bands are smeared by 0.1 eV, and their lifetimes, which would smooth peaks and dips, are left out.", "A reflectance is a flat surface's at normal incidence, and the colour is that of its mirror reflection in daylight. They and ε are means over polarisations. The film is free-standing and has that mean ε, and the sunlight is AM1.5G. The sphere is far smaller than the wavelength, and a value for a range is a mean over photon energy.", "The lowest plasmon is taken as the first energy at which ε₁ rises through zero with an ε₂ under 2, or under 5 if that zero is sharp. The strongest peak of energy loss can lie far higher. Over 8 eV ε₁ often grazes zero, so the plasmon can be many eV wide, and another zero could have counted. Its energy hasn't been tested against measurement."], "values": {"unscreened_plasma_energy_of_free_electrons_eV": 5.15, "least_unscreened_plasma_energy_over_polarisations_eV": 4.8, "polarisation_of_plasmon_and_onset": "none, as they are those of the mean ε", "lowest_plasmon_eV": 13.11, "interband_onset_eV": null, "reflectance_percent": {"450 nm": 44, "550 nm": 49, "633 nm": 52, "650 nm": 53}, "permittivity_at_633_nm": {"ε1": -3.6, "ε2": 13}, "interband_ε2": {"0.5 eV": 41, "0.75 eV": 34, "1 eV": 25, "1.25 eV": 17, "1.5 eV": 15, "2 eV": 12, "3 eV": 11, "5 eV": 7.6}, "plasmonic_quality_−ε1/ε2_at_633_nm": 0.28, "colour_CIELAB": {"L*": 75, "a*": 1, "b*": 5, "C*": 5}, "sunlight_absorbed_by_an_opaque_piece_percent": 41, "daylight_through_a_10_nm_film_percent": 34, "width_of_hyperbolic_range_eV": 0.0, "absorption_of_a_small_sphere_in_water_um2_per_um3": {"400 to 700 nm": 21, "700 to 1350 nm": 7.0}, "mean_interband_ε2_from_800_to_2500_nm": 26}, "structure": {"cell": {"a": 4.395, "c": 11.033}, "sites": [["Y", "2g", 0, 0.5, 0.2329], ["Pd", "1a", 0, 0, 0], ["Pd", "2g", 0, 0.5, 0.6382], ["Cu", "1b", 0.5, 0.5, 0], ["Sn", "1c", 0.5, 0.5, 0.5], ["Sn", "1d", 0, 0, 0.5], ["Sn", "2g", 0, 0.5, 0.8713]], "relaxed_in": "r²SCAN", "starting_structure": "a guess, made by putting other elements into a known structure and scaling its cell"}, "ground_state": {"method": "r²SCAN", "program": "dft", "energy_above_hull_meV_per_atom": 52, "magnetic_order": "none"}, "notes_on_the_results": {"notes": ["The free electrons' plasma energy is 5.15 eV (5.3 across c and 4.8 along c). The mean ε₁ first rises through zero at 2.64 eV, but with an ε₂ of 11 that is too damped to count as a plasmon. The lowest zero that is sharp, or has little loss, is the plasmon at 13.11 eV.", "The mean ε₂ of the transitions between bands is already over 1 at 0.3 eV, the lowest energy that is looked at, so no onset is given. A clear window, in which it stays under 1 just above the plasmon, is looked for only where the plasmon lies under 5 eV.", "At 633 nm, by axis, ε is −5.0 + 15i across c and −0.78 + 8.6i along c. Depending on the polarisation, it reflects 57% across c and 42% along c, a contrast of 15 points.", "The absorption of a small sphere of it in water has no strong, clear peak between 0.5 and 5 eV, but rises to 63 μm² per μm³ by 5 eV. The sphere's plasmon needs ε₁ near −3.5 and a small ε₂.", "From 2.01 eV to 3.33 eV, ε₁ is negative for one polarisation and positive for another, and that is the widest of several such stretches. But to count as hyperbolic it has to be larger in size than ε₂ in both, and no such range is 0.05 eV wide. Within that stretch it comes nearest at 2.32 eV, where ε is −3.1 + 12i across c and 1.7 + 11i along c."]}, "run_times": {"this_property": ["r²SCAN single point with independent-particle optics (10 atoms, 294 k-points, 147-point k-mesh for the optics, 164 bands, k·p interpolation between the k-points): 1.7 min on 4 vCPUs (AMD EPYC)."]}}